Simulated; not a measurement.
{"formula": "Y2MgIr4Si3", "space_group": "P-4m2", "property": "Mössbauer parameters", "of": {"nucleus": "193Ir"}, "method": {"name": "r²SCAN", "program": "dft", "known_error": "These runs use's own PAW data, which differ from the ground state's."}, "notes": ["Spin–orbit coupling is left out, which can move the gradients at and beside Ir. In our tests it moved some heavy elements' by next to nothing, and Bi's in Bi₂Se₃ by over half."], "values": {"sites": {"Ir1": {"isomer_shift_mm_per_s": 0.07, "quadrupole_splitting_mm_per_s": 2.03, "Vzz_1e21_V_per_m2": 13.2, "asymmetry": 0, "Vzz_axis": "along c"}, "Ir2": {"isomer_shift_mm_per_s": 0.07, "quadrupole_splitting_mm_per_s": 1.69, "Vzz_1e21_V_per_m2": 11.0, "asymmetry": 0, "Vzz_axis": "along c"}, "Ir3": {"isomer_shift_mm_per_s": 1.53, "quadrupole_splitting_mm_per_s": 4.09, "Vzz_1e21_V_per_m2": 26.3, "asymmetry": 0.2, "Vzz_axis": "at right angles to c"}}, "mean_isomer_shift_mm_per_s": 0.8}, "structure": {"cell": {"a": 4.073, "c": 10.282}, "sites": [["Y", "2g", 0, 0.5, 0.2559], ["Mg", "1a", 0, 0, 0], ["Ir", "1c", 0.5, 0.5, 0.5], ["Ir", "1d", 0, 0, 0.5], ["Ir", "2g", 0, 0.5, 0.8542], ["Si", "1b", 0.5, 0.5, 0], ["Si", "2g", 0, 0.5, 0.625]], "relaxed_in": "r²SCAN", "starting_structure": "a calculated one from the Alexandria database"}, "ground_state": {"method": "r²SCAN", "program": "dft", "energy_above_hull_meV_per_atom": 23, "magnetic_order": "none"}, "notes_on_the_results": {"notes": ["The parameters are for atoms at rest. Velocities are for the γ ray of 73 keV. The splitting has the sign of eQVzz, for the ground level's tabulated quadrupole moment Q of +751 mb (Stone, IAEA, INDC(NDS)-0833, 2021). A site's number counts its element's sites in the structure's order.", "By Löwdin's projections in the DFT code, Ir1's d orbitals hold 8.12 electrons, and dxy + dx²−y² − (dxz + dyz)/2 − dz² is −0.20, with z along the axis of Vzz; Ir2's d orbitals hold 8.11 electrons, and dxy + dx²−y² − (dxz + dyz)/2 − dz² is −0.17, with z along the axis of Vzz; Ir3's d orbitals hold 8.35 electrons, and dxy + dx²−y² − (dxz + dyz)/2 − dz² is −0.19, with z along the axis of Vzz. These counts move charge from anions to cations, so they compare only between sites with like neighbours, and to about 0.03 electron. A positive imbalance makes Vzz more positive, but uneven p orbitals, which aren't counted, often outweigh it.", "The isomer shift is against Ir metal, from the density at the nucleus by a straight line that is fitted to the measured shifts of 7 sites. So few sites make the known error itself unsure, and five of them are complex ions, which we calculated in salts of our own choice."]}, "run_times": {"this_property": ["r²SCAN single point with electric field gradients (10 atoms, 2,312 k-points): 2.9 min on 4 vCPUs (Intel Xeon).", "r²SCAN single point with electric field gradients on a coarser k-mesh as a check (10 atoms, 1,152 k-points): 34 s on 4 vCPUs (Intel Xeon).", "r²SCAN single point (10 atoms, 576 k-points): 34 s on 4 vCPUs (AMD EPYC).", "Together these used 16 vCPU-minutes."]}}